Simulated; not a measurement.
{"formula": "Ba2SrIr", "space_group": "Cmmm", "property": "relaxed structure and formation energy", "method": {"name": "r²SCAN+rVV10", "program": "our DFT code", "known_error": "On layered crystals in our tests, it missed measured formation enthalpies by 0.08 eV per atom and volumes by 1.9% on average. Its competing phases and elements may have used any of our builds. Put on one zero, their energies agreed within 0.13 meV per atom in nine of ten, but about one magnetic run in fifty ended in another state."}, "notes": ["A learned potential took the relaxation's first steps, and DFT finished it. No distortion of lower symmetry was looked for, except any that an order of spins or orbitals brings, so the crystal may be unstable against one.", "In our tests the cohesive energies of 22 transition metals missed by 0.4 eV per atom on average, and a compound carries its elements' errors in proportion.", "The states at the Fermi level are averaged over about 0.1 eV."], "caution": "Some of these results are doubtful; see the notes after them.", "structure": {"cell": {"a": 6.059, "b": 13.994, "c": 4.405}, "sites": [["Ba", "4i", 0, 0.1434, 0], ["Sr", "2c", 0.5, 0, 0.5], ["Ir", "2d", 0, 0, 0.5]], "relaxed_in": "r²SCAN+rVV10", "before_relaxation": {"source": "a calculated one from the Alexandria database", "space_group": "Cmmm", "cell": {"a": 6.082, "b": 14.461, "c": 4.481}, "sites": [["Ba", "4i", 0, 0.1419, 0], ["Sr", "2c", 0.5, 0, 0.5], ["Ir", "2d", 0, 0, 0.5]]}}, "values": {"formation_energy_eV_per_atom": null, "cohesive_energy_eV_per_atom": 3.63, "band_gap_eV": 0.0, "states_at_fermi_level_per_eV_per_atom": 0.54, "unenhanced_sommerfeld_coefficient_mJ_per_K2_per_mol_of_atoms": 1.26, "density_g_per_cm3": 4.93, "volume_Å3_per_atom": 46.69, "magnetic_order": "antiferromagnetic", "kind_of_order_is_decided_in_this_method": true, "net_moment_μB_per_formula_unit": 0.0, "formation_energy_with_spin_orbit_eV_per_atom": null, "band_gap_with_spin_orbit_eV": 0.0, "states_at_fermi_level_with_spin_orbit_per_eV_per_atom": 0.54, "dimensions_of_bonding": 2, "is_polar": false, "nearest_neighbours_Å": {"Ba–Ir": 2.98, "Sr–Ir": 3.03}, "neighbours": {"Ba": "2 Ir at 2.98 Å (95° apart)", "Sr": "2 Ir at 3.03 Å (180° apart)", "Ir": "4 Ba at 2.98 Å and 2 Sr at 3.03 Å"}, "energy_above_hull_meV_per_atom": null}, "notes_on_the_results": {"notes": ["The energy above the hull has no value, since the competing phases weren't searched for spins that no one atom holds, which could lower them too. Nor were the elements, so the formation energy, which such spins could change by much of its size, has no value either. Another structure of this formula, one from Alexandria in space group Immm, lies 41 meV per atom below the crystal's state without spin.", "The values with spin–orbit coupling rest on a further run, with no atom moved and the spins started along c. All the others leave it out. In our tests on six compounds, our DFT code and VASP differed by 0.01 eV per atom on average in the coupling's effect on the formation energy. The coupling's change in the states at the Fermi level is only rough, above all near a band's edge, since its tetrahedra aren't corrected for the bands' curvature.", "The strongest bonds, judged by their lengths, form layers, and the shortest contact between those is Ba–Ba at 4.25 Å.", "The spin density's absolute value adds up to 0.64 μB per formula unit, and the moments within atomic spheres, without their signs, to 0.05. Before it's relaxed, this state lies 5.0 meV per atom below the one without spin, and 4.9 on a finer k-mesh. DFT often gives a metal weak moments that the real one lacks, so this one's may not be real.", "The Ba–Ba contact of 4.25 Å isn't counted as a bond, but is at most 5% longer than the bonds in Ba metal, so the crystal's bonding may well be three-dimensional after all."]}, "run_times": {"relaxation_and_ground_state": ["The learned potential PET-MAD, first guess at the structure, which DFT may not use (4 atoms): 9 s on 4 vCPUs (AMD EPYC).", "Our DFT code, r²SCAN+rVV10 single point, 3 runs (4 atoms): from 11 s (200 k-points, light settings) to 25 s (48 k-points, spin-polarised) on 4 vCPUs (Intel Xeon), summing to 56 s.", "Our DFT code, r²SCAN+rVV10 relaxation (4 atoms, 192 k-points, 6 steps): 29 s on 4 vCPUs (Intel Xeon).", "Our DFT code, r²SCAN+rVV10 relaxation (4 atoms, 1,248 k-points, 4 steps): 10 s on 16 vCPUs (AMD EPYC).", "Our DFT code, r²SCAN+rVV10 single point, 27 runs: from 11 s (4 atoms, 96 k-points, light settings) to 11 min (8 atoms, 624 k-points, spin-polarised) on 4 vCPUs (Intel Xeon), summing to 38 min.", "Our DFT code, r²SCAN+rVV10 single point, 2 runs (8 atoms, 1,536 k-points, spin-polarised): 4.5 to 7.8 min each on 16 vCPUs (Intel Xeon).", "Our DFT code, r²SCAN+rVV10 relaxation (8 atoms, 640 k-points, spin-polarised, 4 steps): 2.7 min on 16 vCPUs (Intel Xeon).", "Our DFT code, r²SCAN+rVV10 single point with band energies (8 atoms, 640 k-points, bands at 102 k-points, spin-polarised): 3.5 min on 4 vCPUs (Intel Xeon).", "Our DFT code, r²SCAN+rVV10 single point with density of states (8 atoms, 75 k-points, 600-point k-mesh for the density of states, spin-polarised): 5.2 min on 4 vCPUs (Intel Xeon).", "Our DFT code, r²SCAN+rVV10+SOC single point with density of states (8 atoms, 75 k-points, 600-point k-mesh for the density of states): 2.5 min on 16 vCPUs (Intel Xeon).", "Together these used 7.9 vCPU-hours."]}}